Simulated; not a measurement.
{"material": "amorphous HfSiO₄", "defect": "Zr in place of Hf", "method": "These results are calculated by density functional theory, in the hybrid HSE06 unless a key names another functional. The film is modelled by 6 periodic cells, with no surface, which were chosen from 8 for a low energy, a wide gap and few dangling bonds. First the learned potential PET-MAD-S 1.6 quenched them from the melt at about 70 K/ps, with springs to keep hot anions from pairing. r²SCAN then aged each by keeping whichever of over 100 local disturbances lowered it, and r²SCAN+rVV10 relaxed it to zero stress. Plain r²SCAN then relaxed its atoms once more. Each site is a random Hf atom of a cell. The film only relaxes about the defect, and isn't melted or annealed with it, so an impurity that was there during growth may be bonded otherwise. Our plane-wave PAW DFT code relaxed each charge at fixed volume and spin, first in r²SCAN (500 eV) from distorted starts and from the neighbouring charges' structures, and then in HSE06 (450 eV) from the best of those, at Γ. Spin–orbit coupling and zero-point motion are left out. Charged cells have Kumagai and Oba's correction, and vertical levels that of Gake et al., both in our own code, with the film's dielectric constants from perturbation theory in r²SCAN, at Γ in one to three of its cells.", "known_error": "In our tests, mostly on vacancies, H and main-group guests in oxides and nitrides, a site's thermodynamic level in HSE06 moved by 0.05 eV in VASP at the same structures (root mean square), by 0.2 in a cell four times as large, and by 0.2 with 60% more starts, which moved a mean of six sites by 0.1. Most hardly moved, and a few by 1 eV or more. Those starts moved HSE06's vertical levels by 0.4 eV, and formation energies in both HSE06 and r²SCAN by 0.2, apart from two sites in Si₃N₄. Where we compared them, HSE06's gaps of such cells lay from about 1.5 eV under measured ones (SiO₂ and AlN) to about 1 over (Nb₂O₅), so whether a level near an edge is in a real film's gap isn't settled.", "check_against_measurements": "In HSE06, eleven vertical levels in amorphous oxides were 0.9 eV from measured absorption, photoemission and detrapping energies (root mean square), which misses our bar of 0.6, though an absorption also has the attraction that these leave out. The error in a change was 1.2 eV, against 2.1 for predicting none. HSE06's thermodynamic levels in two silicate glasses failed against redox potentials in melts: under 80% of pairs were in order, and changes were worse than predicting none. A melt compensates each charge and these cells don't, and the errors follow the defect's charge, by about 1 eV for each unit.", "definitions": "A level is the Fermi level at which two relaxed charges are equal in energy, whatever barrier lies between them. A vertical level keeps the atoms of its first charge, and has no attraction between electron and hole. Each method's edges are its own highest filled and lowest empty levels of the same cell with nothing added. They can be tail states, and they and the film's own traps can lie on the miscoordinated atoms that a fast quench leaves. U is the level at which a charge gains an electron less that at which it loses one. It is given only at sites where every carrier is on or beside the defect, and the spin on the Zr changes in both steps with no bond between anions made or broken, so its mean needn't be the difference of the mean levels. A carrier counts as spread if under about half of it lies in a sphere of 15 atoms' volume. So small a cell can't hold a shallow, hydrogen-like state. A state with no unpaired electron is spin-restricted. Each method has its own state of each charge, which is the lowest that it found, except that one with a spread carrier has to be 0.7 eV lower to count, and one with a carrier trapped elsewhere 0.5 eV. Charges that weren't tried can be lower, as the film itself can trap further carriers. A bond is any contact within 0.45 Å of the covalent radii's sum that no third atom bridges at over 80°. Formation energies have the Fermi level at the method's own valence edge, and exchange atoms with ω-Zr and hcp Hf. They leave out what the glass itself gained, where undoing the defect shows a gain. If the Zr held all the change, its formal valence would be the charge plus 4. An atom's spin or share is that in its Voronoi cell.", "charges_tried": ["+1", "0", "−1"], "site": "1 of 6", "place_angstrom": [3.47, 0.75, 0.31], "bonds_of_the_Hf_that_was_there_in_r2scan": "O at 1.94, O at 1.97, O at 2.09, O at 2.15, O at 2.20, O at 2.23 Å", "the_host_cells_atoms_by_number_of_bonds_in_r2scan": {"Hf": {"5": 2, "6": 12, "7": 2, "8": 2}, "O": {"2": 36, "3": 31, "4": 5}, "Si": {"4": 17, "5": 1}}, "structure_before_relaxing_made_from_the_r2scan_host": {"lattice_angstrom": [[11.572, 0.355, 0.356], [0.357, 11.033, -0.283], [0.352, -0.285, 11.253]], "positions_angstrom": {"Hf1": [3.25, 3.2, 6.67], "Hf2": [8.77, 5.44, 6.01], "Hf3": [0.59, 6.2, 6.61], "Hf4": [2.67, 8.62, 6.15], "Hf5": [2.84, 6.57, 9.41], "Hf6": [0.67, 9.71, -0.12], "Hf7": [3.5, 2.41, 3.36], "Hf8": [0.32, 1.63, 1.77], "Hf9": [6.57, 3.13, 6.55], "Hf10": [0.49, 3.52, 4.79], "Hf11": [5.27, 6.72, 6.67], "Hf12": [10.59, 7.65, 10.1], "Hf13": [1.68, 0.74, 9.2], "Hf14": [11.48, 4.37, 10.07], "Hf15": [1.31, 0.48, 5.88], "Hf16": [6.05, 4.79, 9.26], "Hf17": [9.54, 1.51, 6.75], "O18": [0.95, 11.45, 3.17], "O19": [2.25, 2.2, 5.0], "O20": [1.36, 9.3, 1.7], "O21": [9.23, 7.22, 6.86], "O22": [10.44, 0.63, 1.52], "O23": [2.72, 4.37, 1.02], "O24": [3.57, 7.61, -0.39], "O25": [12.03, 2.6, 9.55], "O26": [6.79, 7.86, 6.3], "O27": [2.51, 6.87, 7.48], "O28": [1.27, 7.74, 10.05], "O29": [8.77, 8.81, 4.76], "O30": [7.35, 1.3, 6.93], "O31": [4.82, 6.25, 8.56], "O32": [0.79, 5.78, 1.98], "O33": [4.19, 7.6, 5.08], "O34": [7.98, 6.93, 1.69], "O35": [8.7, 7.55, 10.51], "O36": [-0.24, 2.93, 3.08], "O37": [8.14, 6.01, 4.29], "O38": [10.87, 5.4, 5.78], "O39": [4.35, 8.7, 7.47], "O40": [11.38, 2.32, 6.17], "O41": [5.96, 10.83, 7.88], "O42": [2.33, 1.64, 7.45], "O43": [4.88, 3.63, 7.69], "O44": [1.59, -0.82, 7.57], "O45": [10.54, 9.04, 8.75], "O46": [7.94, 2.31, 10.97], "O47": [0.63, 8.27, 6.69], "O48": [7.37, 4.51, 2.29], "O49": [1.61, 0.21, 11.35], "O50": [9.88, 5.38, 2.55], "O51": [4.13, 5.16, 5.46], "O52": [1.75, 9.58, 4.54], "O53": [8.53, -0.8, 2.84], "O54": [9.13, 0.39, 5.13], "O55": [3.86, 10.68, 9.33], "O56": [8.26, 9.83, 7.06], "O57": [7.31, 3.33, 8.68], "O58": [2.26, 4.65, 9.83], "O59": [8.8, 3.46, 6.42], "O60": [4.78, 4.02, 10.45], "O61": [3.35, 6.24, 2.9], "O62": [3.01, 2.12, 10.37], "O63": [1.59, 4.37, 6.51], "O64": [11.44, 6.11, 8.83], "O65": [4.05, 9.95, 0.64], "O66": [9.31, 1.62, 8.73], "O67": [11.15, 5.99, 11.46], "O68": [11.04, 9.53, 3.81], "O69": [12.18, 10.65, 9.55], "O70": [4.76, 1.98, 5.74], "O71": [7.08, 1.96, 2.25], "O72": [11.33, 11.1, 6.94], "O73": [7.05, 5.64, 10.69], "O74": [2.15, 4.15, 3.54], "O75": [9.59, 4.01, 9.84], "O76": [5.38, 1.24, 0.36], "O77": [3.33, -0.32, 5.83], "O78": [6.33, 10.63, 5.29], "O79": [10.3, 9.41, 0.4], "O80": [6.86, 3.3, 4.59], "O81": [6.02, 8.14, 0.68], "O82": [4.99, 3.48, 2.77], "O83": [5.7, 8.91, 9.7], "O84": [4.37, 0.65, 3.6], "O85": [2.46, 1.77, 1.84], "O86": [7.9, 0.17, 0.53], "O87": [1.85, 6.72, 5.0], "O88": [11.48, 3.96, 0.87], "O89": [6.81, 5.27, 6.91], "Si90": [6.59, 3.31, 3.01], "Si91": [7.07, 10.86, 6.71], "Si92": [3.26, 3.67, 10.72], "Si93": [2.26, 5.2, 2.3], "Si94": [9.12, -0.37, 1.41], "Si95": [0.91, 9.81, 3.16], "Si96": [11.12, 5.43, 1.56], "Si97": [4.96, 9.76, 8.54], "Si98": [8.31, 8.41, 6.26], "Si99": [9.52, 10.05, 4.04], "Si100": [4.74, 8.7, -0.11], "Si101": [7.26, 7.19, 0.26], "Si102": [11.75, 9.94, 8.05], "Si103": [6.94, 1.49, 0.7], "Si104": [8.58, 2.77, 9.56], "Si105": [3.35, 6.29, 4.53], "Si106": [4.61, 0.39, 5.17], "Si107": [8.31, 5.74, 2.7], "Zr108": [3.47, 0.75, 0.31]}}, "gap_in_hse06_ev": 5.88, "gap_in_r2scan_ev": 4.72, "levels": [{"charges": "+1/0", "above_valence_edge_in_hse06_ev": 0.82, "below_conduction_edge_in_hse06_ev": 5.05, "above_valence_edge_in_r2scan_ev": 0.06, "notes_on_hse06": ["Here a carrier lies mainly on the film's atoms beyond the defect's first neighbours at charge +1, in a trap that the film has anyway or that the defect made."]}, {"charges": "0/−1", "above_valence_edge_in_hse06_ev": 5.29, "below_conduction_edge_in_hse06_ev": 0.59, "above_valence_edge_in_r2scan_ev": 4.37}], "vertical_levels": [{"from_charge": "−1", "to_charge": "0", "above_valence_edge_in_hse06_ev": 3.59, "below_conduction_edge_in_hse06_ev": 2.29}], "states_in_hse06": [{"charge": "+1", "unpaired_electrons": 1, "carriers": "some trapped elsewhere in the film", "lowest_of_the_charges_tried_at_fermi_levels": "below 0.82 eV", "formation_energy_in_r2scan_ev": 0.14, "correction_included_in_hse06_ev": 0.1, "bonds_of_the_added_Zr": "O at 1.93, O at 1.96, O at 2.11, O at 2.18, O at 2.23, O at 2.27 Å", "atoms_with_most_spin": [{"atom": "O45", "spin": 0.83, "from_the_added_atom_angstrom": 6.6, "bonds": "Si at 1.74, Hf at 2.20 Å"}, {"atom": "O47", "spin": 0.12, "from_the_added_atom_angstrom": 6.7, "bonds": "Si at 1.68, Hf at 2.09, Hf at 2.27 Å"}], "other_minima": [{"uncorrected_energy_over_this_in_hse06_ev": 0.81, "unpaired_electrons": 1, "carriers": "on or beside the defect"}], "unpaired_electrons_tried_in_either_method": [1], "starts": {"HSE06": 3, "r²SCAN": 9}, "largest_force_ev_per_angstrom": 0.051, "relaxed_positions_of_atoms_that_moved_over_0.15_angstrom": {"Hf12": [10.68, 7.54, 10.25]}}, {"charge": "0", "unpaired_electrons": 0, "lowest_of_the_charges_tried_at_fermi_levels": "above 0.82 eV and below 5.29 eV", "formation_energy_in_r2scan_ev": 0.2, "bonds_of_the_added_Zr": "O at 1.94, O at 1.97, O at 2.11, O at 2.17, O at 2.21, O at 2.25 Å", "unpaired_electrons_tried_in_either_method": [0], "starts": {"HSE06": 1, "r²SCAN": 10}, "largest_force_ev_per_angstrom": 0.032}, {"charge": "−1", "unpaired_electrons": 1, "carriers": "on or beside the defect", "lowest_of_the_charges_tried_at_fermi_levels": "above 5.29 eV", "formation_energy_in_r2scan_ev": 4.57, "correction_included_in_hse06_ev": 0.25, "bonds_of_the_added_Zr": "O at 1.96, O at 2.03, O at 2.13, O at 2.21, O at 2.29, O at 2.36 Å", "atoms_with_most_spin": [{"atom": "Zr108", "spin": 0.35}, {"atom": "Hf7", "spin": 0.32, "from_the_added_atom_angstrom": 3.1, "bonds": "O at 1.95, O at 1.98, O at 1.99, O at 2.21, O at 2.28 Å"}], "unpaired_electrons_tried_in_either_method": [1], "starts": {"HSE06": 1, "r²SCAN": 9}, "largest_force_ev_per_angstrom": 0.012, "relaxed_positions_of_atoms_that_moved_over_0.15_angstrom": {"Hf7": [3.58, 2.46, 3.19], "O18": [0.79, 11.45, 3.24], "O48": [7.63, 4.35, 2.32], "O50": [9.95, 5.59, 2.6], "O76": [5.41, 1.18, 0.17], "O82": [5.1, 3.61, 2.77], "O85": [2.17, 1.78, 1.95], "Zr108": [3.44, 0.85, 0.51]}}]}